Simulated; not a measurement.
{"formula": "Y3GeO5(OH)3", "space_group": "P2_1/m", "property": "relaxed structure and formation energy", "method": {"name": "r²SCAN", "program": "dft", "known_error": "On oxides and halides in our tests, it missed measured formation enthalpies by 0.07 eV per atom and volumes by 1% on average. Its competing phases and elements may have used any of our builds. Put on one zero, their energies agreed within 0.13 meV per atom in nine of ten, but about one magnetic run in fifty ended in another state."}, "notes": ["A learned potential took the relaxation's first steps, and DFT finished it. No distortion of lower symmetry was looked for, except any that an order of spins or orbitals brings, so the crystal may be unstable against one.", "The hull is built from a list of measured and predicted phases of these elements, in the same method. Most of those were relaxed by a learned potential and then loosely by DFT, which in a few left the potential's cell as it was.", "In our tests the cohesive energies of 22 transition metals missed by 0.4 eV per atom on average, and a compound carries its elements' errors in proportion.", "The formation energy leaves out zero-point energy, which matters with so much hydrogen.", "A label such as Y1 counts that element's sites, in the structure's order.", "Our list of phases has no other structure of this formula, so none was compared.", "The gap in r²SCAN is typically 20 to 30% too narrow, by our tests."], "structure": {"cell": {"a": 5.499, "b": 10.254, "c": 5.875, "beta": 105.12}, "sites": [["Y", "2e", 0.2213, 0.25, 0.1896], ["Y", "4f", 0.3162, 0.0431, 0.699], ["Ge", "2e", 0.8064, 0.25, 0.5267], ["O", "2e", 0.4445, 0.25, 0.8979], ["O", "2e", 0.9318, 0.25, 0.8363], ["O", "4f", 0.007, 0.627, 0.5938], ["O", "4f", 0.2705, 0.0184, 0.0674], ["O", "4f", 0.4542, 0.6306, 0.539], ["H", "2e", 0.6254, 0.25, 0.9091], ["H", "4f", 0.1596, 0.5507, 0.0903]], "relaxed_in": "r²SCAN", "before_relaxation": {"source": "a guess, made by putting other elements into another crystal's structure, and relaxing or resizing it with learned potentials", "space_group": "P2_1/m", "cell": {"a": 5.505, "b": 10.273, "c": 5.869, "beta": 105.22}, "sites": [["Y", "2e", 0.2226, 0.25, 0.1899], ["Y", "4f", 0.3165, 0.0431, 0.699], ["Ge", "2e", 0.8061, 0.25, 0.5265], ["O", "2e", 0.442, 0.25, 0.8957], ["O", "2e", 0.9321, 0.25, 0.836], ["O", "4f", 0.0071, 0.6271, 0.5933], ["O", "4f", 0.2704, 0.0191, 0.0668], ["O", "4f", 0.4541, 0.6307, 0.5392], ["H", "2e", 0.6227, 0.25, 0.907], ["H", "4f", 0.1588, 0.5488, 0.0923]]}}, "values": {"formation_energy_eV_per_atom": -2.692, "energy_above_hull_meV_per_atom": 0, "cohesive_energy_eV_per_atom": 5.76, "band_gap_eV": 5.01, "gap_is_direct": false, "least_direct_gap_eV": 5.02, "density_g_per_cm3": 4.88, "volume_Å3_per_atom": 10.66, "magnetic_order": "none", "dimensions_of_bonding": 3, "is_polar": false, "nearest_neighbours_Å": {"O–H": 0.97, "Ge–O": 1.77, "Y–O": 2.24}, "neighbours": {"Y1": "8 O at 2.26 to 2.52 Å", "Y2": "7 O at 2.24 to 2.44 Å [1 more O at 3.24 Å]", "Ge": "5 O (1 at 1.77, 2 at 1.85 and 2 at 1.88 Å) [GeO₅ square pyramid]", "O1 and O4": "1 H at 0.97 to 0.98 Å and 3 Y at 2.26 to 2.52 Å", "O2": "1 Ge at 1.77 Å and 1 Y at 2.26 Å", "O3 and O5": "1 Ge at 1.85 to 1.88 Å and 3 Y at 2.24 to 2.40 Å", "H1": "1 O at 0.98 Å, facing 1 O at 1.84 Å (O–H···O 163°)", "H2": "1 O at 0.97 Å, facing 1 O at 2.17 Å (O–H···O 155°)"}, "shortest_distances_of_other_pairs_Å": {"Y–Ge": 3.28, "Y–Y": 3.58}, "lowest_mixture_of_other_formulas": [{"formula": "YO(OH)", "space_group": "P2_1/m", "share_of_atoms": 0.4, "formation_energy_eV_per_atom": -2.865, "structure_is_from": "the Materials Project"}, {"formula": "Y2Ge2O7", "space_group": "Fd-3m", "share_of_atoms": 0.367, "formation_energy_eV_per_atom": -2.854, "structure_is_from": "the Materials Project"}, {"formula": "Y(OH)3", "space_group": "P6_3/m", "share_of_atoms": 0.233, "formation_energy_eV_per_atom": -2.104, "structure_is_from": "the Materials Project"}], "energy_above_that_mixture_meV_per_atom": -9}, "notes_on_the_results": {"notes": ["Through its 8 O, Y1 shares edges with 6 Y and 2 Ge, and corners with 2 Y and 1 Ge. Through its 7 O, Y2 shares edges with 6 Y and 1 Ge, and corners with 2 Y and 2 Ge. Through its 5 O, Ge shares edges with 4 Y, and corners with 5 Y.", "The formation energy is relative to hcp Y (ferromagnetic in r²SCAN, unlike the real metal; the moments lower that metal by about 40 meV per Y atom), diamond Ge, O₂ molecules and H₂ molecules.", "The relaxed crystal is itself among the listed phases, one built by analogy with a form of Y₃VO₈H₃.", "No moments survive from a start with parallel spins.", "The band gap is indirect, from the zone-boundary point k = (0, 0, 0.5) to Γ. The least direct gap lies at Γ. Here k is in the reciprocal axes of the conventional cell."]}, "run_times": {"relaxation_and_ground_state": ["The learned potential PET-MAD, first guess at the structure, which DFT may not use (30 atoms): 14 s on 4 vCPUs (AMD EPYC).", "r²SCAN single point, 2 runs (30 atoms): 5 s (126 k-points) and 10 s (32 k-points, spin-polarised) on 16 vCPUs.", "r²SCAN relaxation (30 atoms, 32 k-points, 6 steps): 12 s on 16 vCPUs (Intel Xeon).", "r²SCAN single point with band energies, 2 runs (30 atoms, 32 k-points): 10 s (bands at 21 k-points) and 16 s (bands at 95 k-points) on 16 vCPUs (Intel Xeon).", "r²SCAN single point with band energies (30 atoms, 32 k-points, bands at 10 k-points): 18 s on 4 vCPUs (Intel Xeon).", "Together these used 16 vCPU-minutes."]}}